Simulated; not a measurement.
{"formula": "MoS2", "space_group": "R3m", "property": "spontaneous polarisation and its reversal", "method": {"name": "r²SCAN+rVV10, with a search for a non-polar structure from which the Berry phase could be followed, at 0 K", "program": "The DFT code, with our own scripts for that search"}, "notes": ["The reference was relaxed with its symmetry held, and is given with its own axes, origin and order of sites."], "caution": "Some of these results are doubtful; see the notes after them.", "values": {"spontaneous_polarisation_μC_per_cm2": null, "switching_barrier_upper_bound_meV_per_atom": null, "polar_well_depth_upper_bound_meV_per_atom": null, "ideal_switching_field_upper_bound_MV_per_cm": null, "reference_energy_above_the_crystal_meV_per_atom": 292, "reference_structure": {"space_group": "P-3m1", "cell": {"a": 3.219, "c": 5.976}, "sites": [["Mo", "1a", 0, 0, 0], ["S", "2d", "1/3", "2/3", 0.2588]]}}, "structure": {"cell": {"a": 3.175, "c": 18.585}, "sites": [["Mo", "3a", 0, 0, 0], ["S", "3a", 0, 0, 0.2497], ["S", "3a", 0, 0, 0.417]], "relaxed_in": "r²SCAN+rVV10", "starting_structure": "a measured one from the Crystallography Open Database"}, "ground_state": {"method": "r²SCAN+rVV10", "program": "dft", "energy_above_hull_meV_per_atom": 0, "magnetic_order": "none"}, "notes_on_the_results": {"notes": ["No polarisation or barrier is given. The reference is a non-polar structure halfway to the reversed crystal, but it has no gap, or one under 0.15 eV, in r²SCAN+rVV10 (whose gaps are usually too narrow). Routes that move the atoms far, as a large turn of a group does, or that shear the cell much, as sliding layers do, aren't tried.", "With no path to it, a reference this high says little of how firmly the crystal is polar, and no depth is given for the polar well.", "The remaining notes are on the crystal's structure and ground state.", "At its size, the gap in r²SCAN+rVV10 is typically 20 to 40% too narrow, by our tests, and can be under half the real one."], "on_the_method": {"known_error": "In our tests on eight crystals a second program repeated the reference's energy within about 4 meV per atom, but those references all had sound paths to their crystals, and lay less than 200 meV per atom above them."}}, "run_times": {"this_property": ["r²SCAN+rVV10 relaxation (3 atoms, 192 k-points, 20 steps): 48 s on 4 vCPUs (AMD EPYC).", "r²SCAN+rVV10 relaxation, 2 runs (3 atoms, 7 steps): 17 s (784 k-points) and 58 s (4,032 k-points) on 16 vCPUs (Intel Xeon).", "Together these used 23 vCPU-minutes."]}}